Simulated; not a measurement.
{"formula": "YFeCo3B", "space_group": "P6/mmm", "property": "surface energy and work function", "of": {"face": "(1 0 -1 0)", "terminations": ["FeB, with 4 Co at 0.73 Å beneath it as cut", "Y2Co2, with FeB at 1.46 Å beneath it as cut"]}, "method": {"name": "r²SCAN on a slab", "program": "dft", "known_error": "In our r²SCAN tests on four faces of Fe and Ni, work functions were 0.25 to 1.0 eV too low, and Fe's mean surface energy matched measurement; other magnets' are untested."}, "notes": ["The slab was started in the crystal's magnetic order, and no other was tried at the face.", "The surface stress is rough: in our test on one face of a metal, it went from 0.8 to 1.9 N/m with the mesh and the thickness.", "The moments are sizes, for each element's outermost atoms, however deep those lie. Each is within a sphere whose radius is about 0.4 of its atom's shortest bond, so a change in that bond at the face changes the value by that alone.", "The cut breaks 23.2 Y–Co (2.92 to 3.20 Å), 11.6 Co–Co (2.53 Å), 8.7 Y–B (2.92 Å), 8.7 Y–Fe (2.92 Å), 5.8 Co–B (2.06 Å), 5.8 Fe–Co (2.44 Å) and 2.9 Fe–Fe (2.92 Å) bonds per nm², for the two new faces together.", "The slab's two sides differ, so its energy and stress are their means, and any pair of numbers is in the order of the terminations.", "The slab is bare and stoichiometric. A learned potential (PET-OMat) chose its cut and starting positions, from which r²SCAN relaxed it, with its middle held. A reconstruction may have been missed, and no other thickness was tried.", "The remaining notes are on the crystal's structure and ground state.", "r²SCAN puts the magnetic metals Cr, Fe and Co too low in energy beside many of their compounds, so one that has been made can seem unstable, most of all where that element is among its competing phases.", "r²SCAN can give a metal moments that are too large, or that the real one lacks, and can choose the wrong order."], "structure": {"cell": {"a": 5.061, "c": 6.804}, "sites": [["Y", "1a", 0, 0, 0], ["Y", "1b", 0, 0, 0.5], ["Fe", "2c", "1/3", "2/3", 0], ["Co", "6i", 0.5, 0, 0.2869], ["B", "2d", "1/3", "2/3", 0.5]], "relaxed_in": "r²SCAN", "starting_structure": "a calculated one from the Materials Project", "slab": {"atoms": 72, "thickness_A": 13.2, "surface_cell": {"a": 5.06, "b": 13.61, "gamma": 90.0}}}, "values": {"mean_surface_energy_J_per_m2": 2.2, "work_function_eV": [4.75, 3.67], "mean_tensile_surface_stress_averaged_over_directions_N_per_m": 2.1, "outer_atoms_move_out_from_slab_middle_A": [{"Fe": -0.04, "B": -0.18}, {"Y": -0.03, "Co": -0.07}], "moment_within_spheres_of_topmost_atoms_μB": [{"Fe": 3.27, "Co": 1.54}, {"Fe": 2.77, "Co": 1.59}], "their_moment_within_spheres_in_the_crystal_μB": [{"Fe": 2.94, "Co": 1.41}, {"Fe": 2.94, "Co": 1.41}]}, "ground_state": {"method": "r²SCAN", "program": "dft", "energy_above_hull_meV_per_atom": 74, "magnetic_order": "antiferromagnetic"}, "run_times": {"this_property": ["The learned potential PET-OMat, first guess at the structure, which DFT may not use (24 atoms): 11 s on 4 vCPUs (AMD EPYC).", "The learned potential PET-OMat, screening and relaxations of candidate slabs, 3 runs (at most 96 atoms): from 60 s (1 face) to 2.3 min (5 faces) on 16 vCPUs (AMD EPYC), summing to 4.4 min.", "r²SCAN relaxation in a fixed cell, 4 runs (spin-polarised, cell with vacuum): from 30 s (24 atoms, 64 k-points, 4 steps) to 8.2 min (72 atoms, 24 k-points, 6 steps) on 16 vCPUs (AMD EPYC), summing to 18 min.", "r²SCAN single point, 7 runs (spin-polarised): from 35 s (24 atoms, 605 k-points) to 9.4 min (72 atoms, 44 k-points, cell with vacuum) on 16 vCPUs (AMD EPYC), summing to 25 min.", "Together these used 13 vCPU-hours.", "These runs were for 4 cuts of its faces together."]}}